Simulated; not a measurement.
{"formula": "Au5Sn", "space_group": "R32", "property": "orbital make-up of the electronic states", "method": {"name": "r²SCAN, with Löwdin's projections of the states", "program": "our DFT code", "known_error": "In our tests on 61 crystals, our DFT code and VASP agreed within 0.05 eV on a centre and 1 point on a share nine times in ten, but another choice of orbitals often changes a share by 10 to 60% of itself, and typically moves a centre by 0.1 eV, or by 0.3 for an early metal's d and 0.7 for a metal's p."}, "notes": ["Our DFT code projects the states on free atoms' orbitals, made orthogonal by Löwdin's method, and our own script averages over energy, so counts and shares are approximate.", "A shell's centre is the mean energy of the middle 80% of its filled states, over all its element's atoms, and its marks are the means around their 10% and 90% points. Its count includes its share of the bonds, so a formally empty shell has one too.", "Energies are from the Fermi level, and states are counted down to −12 eV, or −17 for Sn 5s and Sn 5p. A shell may have gaps between its marks, so its centre is a mean and needn't be a level. Weight in a distant band can pull a mark far out, and the centre too.", "Densities of states are of both spins, and are converged to about 5%, except beside narrow peaks and in dips. Those at the Fermi level are averaged over about 0.1 eV, so beside a steep edge they take in its tail.", "These states are calculated without spin–orbit coupling, which would split Au 5d and Sn 5p."], "caution": "Some of these results are doubtful; see the notes after them.", "values": {"filled_shells": {"Au 5d": {"electrons_per_atom": 9.7, "centre_eV": -4.52, "lower_mark_eV": -6.4, "upper_mark_eV": -2.7}, "Sn 5s": {"electrons_per_atom": 1.7, "centre_eV": -7.37, "lower_mark_eV": -10.2, "upper_mark_eV": -1.2}, "Sn 5p": {"electrons_per_atom": 2.8, "centre_eV": -4.44, "lower_mark_eV": -7.5, "upper_mark_eV": -0.7}}, "states_at_the_fermi_level_per_eV_per_atom": 0.28, "mean_states_per_eV_per_atom_in_ranges_from_the_fermi_level": {"−1.5 to 0 eV": 0.32, "−0.3 to 0 eV": 0.29, "0 to 0.3 eV": 0.25, "0 to 1.5 eV": 0.28}, "shares_at_the_fermi_level_percent": {"Au 5d": 25, "Sn 5p": 22, "Sn 5s": 5, "the rest": 48}, "states_at_the_fermi_level_per_eV_per_atom_of_its_element": {"Au 5d": 0.082, "Sn 5s": 0.083, "Sn 5p": 0.37}}, "structure": {"cell": {"a": 5.133, "c": 14.513}, "sites": [["Au", "6c", 0, 0, 0.1698], ["Au", "9d", 0.6715, 0, 0], ["Sn", "3b", 0, 0, 0.5]], "relaxed_in": "r²SCAN", "starting_structure": "a measured one from the Crystallography Open Database"}, "ground_state": {"method": "r²SCAN", "program": "our DFT code", "energy_above_hull_meV_per_atom": 35, "magnetic_order": "none"}, "notes_on_the_results": {"notes": ["Within 1.5 eV of the Fermi level the density of states, per eV and atom and averaged over about 0.1 eV, is highest (0.37) at +0.65 eV. Within 1.5 eV of the Fermi level it is lowest (0.23) at +0.30 eV.", "The rest of the states lies in shells that aren't named, such as most elements' outer s, or in no orbital, as between the atoms. At the Fermi level it is so large that the named shells are a poor description. Most metals' empty p shells aren't projected on, so their neighbours' counts and shares take in part of that weight."]}, "run_times": {"this_property": ["Our DFT code, r²SCAN single point with density of states (6 atoms, 8×8×8 k-mesh, 16×16×16 k-mesh for the density of states): 13 s on 16 vCPUs (AMD EPYC)."]}}